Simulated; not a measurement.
{"formula": "ZnNiP4O12", "space_group": "C2/c", "property": "infrared spectrum", "method": {"name": "r²SCAN+U (U = 2.4 eV on Ni), from the harmonic vibrations at Γ and the Born charges, with those charges from Berry phases, and with the electronic permittivity in HSE06", "program": "dft", "known_error": "In our tests of r²SCAN on 200 measured infrared and Raman lines of 41 crystals, half of the frequencies were within 1.6% and nine in ten within 7%, soft ones worst, but no intensity was compared with a measurement; none of those tests was on a magnet."}, "notes": ["In our tests HSE06's electronic permittivity was 5% below the measured one in MnO, and 7 to 25% below PBEsol+U's in four oxides.", "By symmetry, the optical modes are 25Ag + 26Bg, seen in Raman spectra alone; and 27Au + 27Bu, seen in infrared spectra alone.", "Only a few kinds of bond are examined in naming a mode's motion, so it may also stretch others.", "The lines are at their harmonic, transverse frequencies. Stability away from Γ wasn't calculated. Intensities are areas, averaged over directions and for a mole of the formula as it's written. A relative one has the largest as 100, and is null where symmetry forbids the line. Brackets give the direction of the field that is absorbed. Only the main shares of the kinetic energy are given.", "The remaining notes are on the crystal's structure and ground state.", "In our tests on oxides of divalent Mn or Ni, the gap in r²SCAN with a U was mostly too narrow, by up to 1.8 eV.", "r²SCAN+U can choose the wrong magnetic order, or give one to a crystal that really has none."], "structure": {"cell": {"a": 11.695, "b": 8.265, "c": 9.898, "beta": 118.53}, "sites": [["Zn", "4e", 0, 0.5514, 0.25], ["Ni", "4c", 0.25, 0.25, 0], ["P", "8f", 0.01, 0.2374, 0.4777], ["P", "8f", 0.1966, 0.0071, 0.6981], ["O", "8f", 0.034, 0.3808, 0.4074], ["O", "8f", 0.0498, 0.2563, 0.9174], ["O", "8f", 0.0749, 0.1093, 0.1536], ["O", "8f", 0.1447, 0.1433, 0.5677], ["O", "8f", 0.2019, 0.4148, 0.8232], ["O", "8f", 0.2344, 0.0749, 0.8508]], "relaxed_in": "r²SCAN+U (U = 2.4 eV on Ni)", "starting_structure": "a calculated one from the Materials Project"}, "values": {"infrared_active_lines": 54, "strongest_line_cm-1": 997, "its_intensity_km_per_mol": 2706, "total_intensity_km_per_mol": 12757, "highest_polar_longitudinal_frequency_cm-1": 1372, "lines": [{"frequency_cm-1": 73, "symmetry": "Ag", "relative_intensity": null, "raman_active": true, "kinetic_energy": "O 91%", "motion": "bends P₄O₁₂ groups"}, {"frequency_cm-1": 88, "symmetry": "Bg", "relative_intensity": null, "raman_active": true, "kinetic_energy": "O 84%", "motion": "bends P₄O₁₂ groups"}, {"frequency_cm-1": 94, "symmetry": "Bu (⊥ b)", "relative_intensity": 0, "raman_active": false, "kinetic_energy": "O 68%, P 28%", "motion": "shifts P₄O₁₂ groups"}, {"frequency_cm-1": 97, "symmetry": "Ag", "relative_intensity": null, "raman_active": true, "kinetic_energy": "O 73%, P 22%", "motion": "turns P₄O₁₂ groups"}, {"frequency_cm-1": 103, "symmetry": "Au (∥ b)", "relative_intensity": 0, "raman_active": false, "kinetic_energy": "O 49%, P 30%, Ni 19%", "motion": "shifts P₄O₁₂ groups"}, {"frequency_cm-1": 105, "symmetry": "Bg", "relative_intensity": null, "raman_active": true, "kinetic_energy": "O 62%, P 25%", "motion": "turns P₄O₁₂ groups"}, {"frequency_cm-1": 126, "symmetry": "Bg", "relative_intensity": null, "raman_active": true, "kinetic_energy": "Zn 59%, O 32%"}, {"frequency_cm-1": 132, "symmetry": "Bu (⊥ b)", "relative_intensity": 1, "raman_active": false, "kinetic_energy": "Zn 47%, O 25%, Ni 21%"}, {"frequency_cm-1": 135, "symmetry": "Au (∥ b)", "relative_intensity": 0, "raman_active": false, "kinetic_energy": "O 62%, P 31%", "motion": "shifts P₄O₁₂ groups"}, {"frequency_cm-1": 143, "symmetry": "Au (∥ b)", "relative_intensity": 0, "raman_active": false, "kinetic_energy": "O 60%, Ni 26%", "motion": "bends P₄O₁₂ groups"}, {"frequency_cm-1": 143, "symmetry": "Ag", "relative_intensity": null, "raman_active": true, "kinetic_energy": "Zn 70%, O 19%"}, {"frequency_cm-1": 143, "symmetry": "Bg", "relative_intensity": null, "raman_active": true, "kinetic_energy": "O 65%, P 19%, Zn 16%", "motion": "turns P₄O₁₂ groups"}, {"frequency_cm-1": 148, "symmetry": "Bu (⊥ b)", "relative_intensity": 4, "raman_active": false, "kinetic_energy": "Zn 53%, O 37%"}, {"frequency_cm-1": 162, "symmetry": "Bu (⊥ b)", "relative_intensity": 0, "raman_active": false, "kinetic_energy": "O 48%, Ni 39%"}, {"frequency_cm-1": 167, "symmetry": "Bg", "relative_intensity": null, "raman_active": true, "kinetic_energy": "Zn 64%, O 28%"}, {"frequency_cm-1": 167, "symmetry": "Au (∥ b)", "relative_intensity": 2, "raman_active": false, "kinetic_energy": "Zn 54%, O 26%, Ni 16%"}, {"frequency_cm-1": 175, "symmetry": "Ag", "relative_intensity": null, "raman_active": true, "kinetic_energy": "O 70%, P 23%"}, {"frequency_cm-1": 181, "symmetry": "Bu (⊥ b)", "relative_intensity": 3, "raman_active": false, "kinetic_energy": "O 56%, Zn 25%"}, {"frequency_cm-1": 187, "symmetry": "Bg", "relative_intensity": null, "raman_active": true, "kinetic_energy": "O 72%, P 20%", "motion": "bends P₄O₁₂ groups"}, {"frequency_cm-1": 194, "symmetry": "Au (∥ b)", "relative_intensity": 0, "raman_active": false, "kinetic_energy": "O 67%, Ni 25%", "motion": "bends P₄O₁₂ groups"}, {"frequency_cm-1": 204, "symmetry": "Ag", "relative_intensity": null, "raman_active": true, "kinetic_energy": "O 74%, P 17%", "motion": "bends P₄O₁₂ groups"}, {"frequency_cm-1": 206, "symmetry": "Au (∥ b)", "relative_intensity": 2, "raman_active": false, "kinetic_energy": "O 62%, Ni 22%"}, {"frequency_cm-1": 207, "symmetry": "Bu (⊥ b)", "relative_intensity": 1, "raman_active": false, "kinetic_energy": "O 69%", "motion": "bends P₄O₁₂ groups"}, {"frequency_cm-1": 211, "symmetry": "Bg", "relative_intensity": null, "raman_active": true, "kinetic_energy": "O 78%"}, {"frequency_cm-1": 221, "symmetry": "Bu (⊥ b)", "relative_intensity": 2, "raman_active": false, "kinetic_energy": "Ni 70%, O 18%"}, {"frequency_cm-1": 224, "symmetry": "Ag", "relative_intensity": null, "raman_active": true, "kinetic_energy": "O 69%, P 30%", "motion": "turns P₄O₁₂ groups"}, {"frequency_cm-1": 230, "symmetry": "Au (∥ b)", "relative_intensity": 0, "raman_active": false, "kinetic_energy": "Ni 85%"}, {"frequency_cm-1": 236, "symmetry": "Ag", "relative_intensity": null, "raman_active": true, "kinetic_energy": "O 87%", "motion": "bends P₄O₁₂ groups"}, {"frequency_cm-1": 242, "symmetry": "Bg", "relative_intensity": null, "raman_active": true, "kinetic_energy": "O 74%", "motion": "bends P₄O₁₂ groups"}, {"frequency_cm-1": 243, "symmetry": "Au (∥ b)", "relative_intensity": 2, "raman_active": false, "kinetic_energy": "O 71%, Ni 15%", "motion": "bends P₄O₁₂ groups"}, {"frequency_cm-1": 245, "symmetry": "Bu (⊥ b)", "relative_intensity": 7, "raman_active": false, "kinetic_energy": "Ni 56%, O 37%"}, {"frequency_cm-1": 256, "symmetry": "Bu (⊥ b)", "relative_intensity": 4, "raman_active": false, "kinetic_energy": "O 80%", "motion": "bends P₄O₁₂ groups"}, {"frequency_cm-1": 266, "symmetry": "Au (∥ b)", "relative_intensity": 1, "raman_active": false, "kinetic_energy": "O 61%, Ni 24%"}, {"frequency_cm-1": 278, "symmetry": "Bg", "relative_intensity": null, "raman_active": true, "kinetic_energy": "O 77%, P 20%", "motion": "bends P₄O₁₂ groups"}, {"frequency_cm-1": 280, "symmetry": "Ag", "relative_intensity": null, "raman_active": true, "kinetic_energy": "O 75%, P 20%", "motion": "bends P₄O₁₂ groups"}, {"frequency_cm-1": 294, "symmetry": "Bu (⊥ b)", "relative_intensity": 1, "raman_active": false, "kinetic_energy": "O 69%, Ni 23%", "motion": "bends P₄O₁₂ groups"}, {"frequency_cm-1": 307, "symmetry": "Au (∥ b)", "relative_intensity": 3, "raman_active": false, "kinetic_energy": "O 73%, Ni 20%", "motion": "bends P₄O₁₂ groups"}, {"frequency_cm-1": 314, "symmetry": "Bg", "relative_intensity": null, "raman_active": true, "kinetic_energy": "O 87%", "motion": "bends P₄O₁₂ groups"}, {"frequency_cm-1": 325, "symmetry": "Bu (⊥ b)", "relative_intensity": 0, "raman_active": false, "kinetic_energy": "O 95%", "motion": "bends P₄O₁₂ groups"}, {"frequency_cm-1": 329, "symmetry": "Ag", "relative_intensity": null, "raman_active": true, "kinetic_energy": "O 92%", "motion": "bends P₄O₁₂ groups"}, {"frequency_cm-1": 335, "symmetry": "Au (∥ b)", "relative_intensity": 1, "raman_active": false, "kinetic_energy": "O 90%", "motion": "bends P₄O₁₂ groups"}, {"frequency_cm-1": 342, "symmetry": "Au (∥ b)", "relative_intensity": 1, "raman_active": false, "kinetic_energy": "O 88%", "motion": "bends P₄O₁₂ groups"}, {"frequency_cm-1": 345, "symmetry": "Ag", "relative_intensity": null, "raman_active": true, "kinetic_energy": "O 91%", "motion": "bends P₄O₁₂ groups"}, {"frequency_cm-1": 346, "symmetry": "Bg", "relative_intensity": null, "raman_active": true, "kinetic_energy": "O 80%, P 18%", "motion": "bends P₄O₁₂ groups"}, {"frequency_cm-1": 346, "symmetry": "Bu (⊥ b)", "relative_intensity": 0, "raman_active": false, "kinetic_energy": "O 90%", "motion": "bends P₄O₁₂ groups"}, {"frequency_cm-1": 368, "symmetry": "Au (∥ b)", "relative_intensity": 0, "raman_active": false, "kinetic_energy": "O 86%", "motion": "bends P₄O₁₂ groups"}, {"frequency_cm-1": 369, "symmetry": "Bu (⊥ b)", "relative_intensity": 2, "raman_active": false, "kinetic_energy": "O 79%", "motion": "bends P₄O₁₂ groups"}, {"frequency_cm-1": 381, "symmetry": "Bg", "relative_intensity": null, "raman_active": true, "kinetic_energy": "O 78%, P 20%", "motion": "bends P₄O₁₂ groups"}, {"frequency_cm-1": 386, "symmetry": "Ag", "relative_intensity": null, "raman_active": true, "kinetic_energy": "O 80%, P 20%", "motion": "bends P₄O₁₂ groups"}, {"frequency_cm-1": 401, "symmetry": "Ag", "relative_intensity": null, "raman_active": true, "kinetic_energy": "O 72%, P 26%", "motion": "bends P₄O₁₂ groups"}, {"frequency_cm-1": 405, "symmetry": "Bu (⊥ b)", "relative_intensity": 0, "raman_active": false, "kinetic_energy": "O 82%", "motion": "bends P₄O₁₂ groups"}, {"frequency_cm-1": 409, "symmetry": "Bg", "relative_intensity": null, "raman_active": true, "kinetic_energy": "O 79%, P 20%", "motion": "bends P₄O₁₂ groups"}, {"frequency_cm-1": 413, "symmetry": "Au (∥ b)", "relative_intensity": 0, "raman_active": false, "kinetic_energy": "O 88%", "motion": "bends P₄O₁₂ groups"}, {"frequency_cm-1": 432, "symmetry": "Bg", "relative_intensity": null, "raman_active": true, "kinetic_energy": "O 83%, P 16%", "motion": "bends P₄O₁₂ groups"}, {"frequency_cm-1": 443, "symmetry": "Ag", "relative_intensity": null, "raman_active": true, "kinetic_energy": "O 93%", "motion": "bends P₄O₁₂ groups"}, {"frequency_cm-1": 448, "symmetry": "Ag", "relative_intensity": null, "raman_active": true, "kinetic_energy": "O 59%, P 41%", "motion": "bends P₄O₁₂ groups"}, {"frequency_cm-1": 450, "symmetry": "Bg", "relative_intensity": null, "raman_active": true, "kinetic_energy": "O 61%, P 39%", "motion": "bends P₄O₁₂ groups"}, {"frequency_cm-1": 454, "symmetry": "Bu (⊥ b)", "relative_intensity": 0, "raman_active": false, "kinetic_energy": "O 54%, P 41%", "motion": "bends P₄O₁₂ groups"}, {"frequency_cm-1": 458, "symmetry": "Au (∥ b)", "relative_intensity": 2, "raman_active": false, "kinetic_energy": "O 53%, P 43%", "motion": "bends P₄O₁₂ groups"}, {"frequency_cm-1": 494, "symmetry": "Au (∥ b)", "relative_intensity": 27, "raman_active": false, "kinetic_energy": "O 63%, P 34%", "motion": "bends P₄O₁₂ groups"}, {"frequency_cm-1": 495, "symmetry": "Bu (⊥ b)", "relative_intensity": 24, "raman_active": false, "kinetic_energy": "O 65%, P 33%", "motion": "bends P₄O₁₂ groups"}, {"frequency_cm-1": 501, "symmetry": "Ag", "relative_intensity": null, "raman_active": true, "kinetic_energy": "O 71%, P 28%", "motion": "bends P₄O₁₂ groups"}, {"frequency_cm-1": 514, "symmetry": "Bu (⊥ b)", "relative_intensity": 8, "raman_active": false, "kinetic_energy": "O 78%, P 20%", "motion": "bends P₄O₁₂ groups"}, {"frequency_cm-1": 530, "symmetry": "Bg", "relative_intensity": null, "raman_active": true, "kinetic_energy": "O 76%, P 23%", "motion": "bends P₄O₁₂ groups"}, {"frequency_cm-1": 533, "symmetry": "Au (∥ b)", "relative_intensity": 0, "raman_active": false, "kinetic_energy": "O 91%", "motion": "bends P₄O₁₂ groups"}, {"frequency_cm-1": 545, "symmetry": "Bu (⊥ b)", "relative_intensity": 8, "raman_active": false, "kinetic_energy": "O 75%, P 23%", "motion": "bends P₄O₁₂ groups"}, {"frequency_cm-1": 565, "symmetry": "Au (∥ b)", "relative_intensity": 1, "raman_active": false, "kinetic_energy": "O 65%, P 32%", "motion": "bends P₄O₁₂ groups"}, {"frequency_cm-1": 567, "symmetry": "Ag", "relative_intensity": null, "raman_active": true, "kinetic_energy": "O 80%, P 20%", "motion": "bends P₄O₁₂ groups"}, {"frequency_cm-1": 567, "symmetry": "Bg", "relative_intensity": null, "raman_active": true, "kinetic_energy": "O 83%, P 16%", "motion": "bends P₄O₁₂ groups"}, {"frequency_cm-1": 575, "symmetry": "Au (∥ b)", "relative_intensity": 4, "raman_active": false, "kinetic_energy": "O 72%, P 26%", "motion": "bends P₄O₁₂ groups"}, {"frequency_cm-1": 582, "symmetry": "Bu (⊥ b)", "relative_intensity": 1, "raman_active": false, "kinetic_energy": "O 73%, P 25%", "motion": "bends P₄O₁₂ groups"}, {"frequency_cm-1": 594, "symmetry": "Bg", "relative_intensity": null, "raman_active": true, "kinetic_energy": "O 84%, P 16%", "motion": "bends P₄O₁₂ groups"}, {"frequency_cm-1": 601, "symmetry": "Ag", "relative_intensity": null, "raman_active": true, "kinetic_energy": "O 83%, P 17%", "motion": "bends P₄O₁₂ groups"}, {"frequency_cm-1": 658, "symmetry": "Bg", "relative_intensity": null, "raman_active": true, "kinetic_energy": "O 51%, P 48%", "motion": "stretches P–O symmetrically"}, {"frequency_cm-1": 677, "symmetry": "Ag", "relative_intensity": null, "raman_active": true, "kinetic_energy": "O 53%, P 47%", "motion": "stretches P–O symmetrically"}, {"frequency_cm-1": 708, "symmetry": "Bu (⊥ b)", "relative_intensity": 6, "raman_active": false, "kinetic_energy": "P 62%, O 37%", "motion": "stretches P–O"}, {"frequency_cm-1": 709, "symmetry": "Au (∥ b)", "relative_intensity": 1, "raman_active": false, "kinetic_energy": "P 63%, O 37%", "motion": "stretches P–O"}, {"frequency_cm-1": 731, "symmetry": "Bu (⊥ b)", "relative_intensity": 8, "raman_active": false, "kinetic_energy": "P 52%, O 48%", "motion": "stretches P–O"}, {"frequency_cm-1": 734, "symmetry": "Au (∥ b)", "relative_intensity": 3, "raman_active": false, "kinetic_energy": "O 52%, P 47%", "motion": "stretches P–O"}, {"frequency_cm-1": 786, "symmetry": "Ag", "relative_intensity": null, "raman_active": true, "kinetic_energy": "P 71%, O 29%", "motion": "stretches P–O"}, {"frequency_cm-1": 810, "symmetry": "Bg", "relative_intensity": null, "raman_active": true, "kinetic_energy": "P 72%, O 28%", "motion": "stretches P–O"}, {"frequency_cm-1": 913, "symmetry": "Bg", "relative_intensity": null, "raman_active": true, "kinetic_energy": "O 87%", "motion": "stretches P–O antisymmetrically"}, {"frequency_cm-1": 914, "symmetry": "Ag", "relative_intensity": null, "raman_active": true, "kinetic_energy": "O 87%", "motion": "stretches P–O antisymmetrically"}, {"frequency_cm-1": 997, "symmetry": "Bu (⊥ b)", "relative_intensity": 100, "raman_active": false, "kinetic_energy": "O 78%, P 22%", "motion": "stretches P–O"}, {"frequency_cm-1": 1008, "symmetry": "Au (∥ b)", "relative_intensity": 15, "raman_active": false, "kinetic_energy": "O 73%, P 27%", "motion": "stretches P–O"}, {"frequency_cm-1": 1009, "symmetry": "Bu (⊥ b)", "relative_intensity": 3, "raman_active": false, "kinetic_energy": "O 77%, P 23%", "motion": "stretches P–O"}, {"frequency_cm-1": 1024, "symmetry": "Au (∥ b)", "relative_intensity": 66, "raman_active": false, "kinetic_energy": "O 79%, P 21%", "motion": "stretches P–O"}, {"frequency_cm-1": 1033, "symmetry": "Ag", "relative_intensity": null, "raman_active": true, "kinetic_energy": "O 69%, P 31%", "motion": "stretches P–O"}, {"frequency_cm-1": 1039, "symmetry": "Bg", "relative_intensity": null, "raman_active": true, "kinetic_energy": "O 72%, P 28%", "motion": "stretches P–O"}, {"frequency_cm-1": 1061, "symmetry": "Ag", "relative_intensity": null, "raman_active": true, "kinetic_energy": "O 96%", "motion": "stretches P–O"}, {"frequency_cm-1": 1072, "symmetry": "Bg", "relative_intensity": null, "raman_active": true, "kinetic_energy": "O 91%", "motion": "stretches P–O"}, {"frequency_cm-1": 1079, "symmetry": "Bu (⊥ b)", "relative_intensity": 35, "raman_active": false, "kinetic_energy": "O 78%, P 22%", "motion": "stretches P–O"}, {"frequency_cm-1": 1097, "symmetry": "Au (∥ b)", "relative_intensity": 0, "raman_active": false, "kinetic_energy": "O 78%, P 22%", "motion": "stretches P–O"}, {"frequency_cm-1": 1105, "symmetry": "Bu (⊥ b)", "relative_intensity": 2, "raman_active": false, "kinetic_energy": "O 77%, P 23%", "motion": "stretches P–O"}, {"frequency_cm-1": 1105, "symmetry": "Au (∥ b)", "relative_intensity": 1, "raman_active": false, "kinetic_energy": "O 78%, P 22%", "motion": "stretches P–O"}, {"frequency_cm-1": 1128, "symmetry": "Bg", "relative_intensity": null, "raman_active": true, "kinetic_energy": "O 68%, P 32%", "motion": "stretches P–O"}, {"frequency_cm-1": 1148, "symmetry": "Ag", "relative_intensity": null, "raman_active": true, "kinetic_energy": "O 67%, P 33%", "motion": "stretches P–O"}, {"frequency_cm-1": 1279, "symmetry": "Bg", "relative_intensity": null, "raman_active": true, "kinetic_energy": "O 60%, P 40%", "motion": "stretches P–O antisymmetrically"}, {"frequency_cm-1": 1281, "symmetry": "Bu (⊥ b)", "relative_intensity": 8, "raman_active": false, "kinetic_energy": "O 61%, P 39%", "motion": "stretches P–O antisymmetrically"}, {"frequency_cm-1": 1282, "symmetry": "Ag", "relative_intensity": null, "raman_active": true, "kinetic_energy": "O 62%, P 38%", "motion": "stretches P–O"}, {"frequency_cm-1": 1285, "symmetry": "Au (∥ b)", "relative_intensity": 6, "raman_active": false, "kinetic_energy": "O 60%, P 40%", "motion": "stretches P–O antisymmetrically"}, {"frequency_cm-1": 1291, "symmetry": "Bu (⊥ b)", "relative_intensity": 70, "raman_active": false, "kinetic_energy": "O 60%, P 40%", "motion": "stretches P–O antisymmetrically"}, {"frequency_cm-1": 1311, "symmetry": "Ag", "relative_intensity": null, "raman_active": true, "kinetic_energy": "O 60%, P 40%", "motion": "stretches P–O"}, {"frequency_cm-1": 1327, "symmetry": "Au (∥ b)", "relative_intensity": 29, "raman_active": false, "kinetic_energy": "O 61%, P 39%", "motion": "stretches P–O antisymmetrically"}, {"frequency_cm-1": 1339, "symmetry": "Bg", "relative_intensity": null, "raman_active": true, "kinetic_energy": "O 59%, P 41%", "motion": "stretches P–O antisymmetrically"}]}, "ground_state": {"method": "r²SCAN+U", "program": "dft", "energy_above_hull_meV_per_atom": 2, "magnetic_order": "antiferromagnetic"}, "notes_on_the_results": {"notes": ["The Born charges, as means over directions and each element's atoms, are 2.61 for Zn, 2.23 for Ni, 3.63 for P and −1.61 for O. A line's dipole needn't follow from the mean Born charges, since their principal values run from −3.21 to −0.90 for O."]}, "run_times": {"this_property": ["r²SCAN+U finite-difference Γ-point phonons with their ground state (36 atoms, 30 k-points, spin-polarised): 99 min on 16 vCPUs (AMD EPYC).", "r²SCAN+U single point with Berry-phase polarisation, 55 runs (36 atoms, 4×4×4 k-mesh, spin-polarised): 2.7 to 6.9 min each on 16 vCPUs, summing to 3.5 h.", "HSE06 single point (36 atoms, 9 k-points, spin-polarised): 33 s on 16 vCPUs (AMD EPYC).", "HSE06 DFPT permittivity and Born charges with their ground state (36 atoms, 9 k-points, spin-polarised): 15 min on 32 vCPUs (AMD EPYC).", "Together these used 91 vCPU-hours."]}}